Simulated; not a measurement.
{"formula": "GeS2", "space_group": "P4_2/nmc", "property": "point defect", "of": {"defect": "S on Ge's site"}, "method": {"name": "DD-RSH-CAM supercell at one k-point, with the atoms held where r²SCAN+rVV10 left them after a search in PBEsol, and corrected for its size", "program": "VASP 6.6.1, with our DFT code for the band gap and the permittivities, and pydefect 0.10.1 for the correction"}, "notes": ["Charges from +2 to −2 were calculated, in a supercell of 48 atoms whose images lie 9.8 Å apart. There, at one mean-value k-point, away from Γ, VASP relaxed 18 defect structures with PBEsol, and then, with r²SCAN+rVV10, the best at each charge that the defect held. A relaxation stops, often at its first step in the second functional, once it is predicted to gain under 4 meV more in the first or 8 meV in the second, and that gain is counted. One that runs out of steps may have up to 50 meV left. The size correction (after Kumagai and Oba) uses a static permittivity of 5.2 to 10.1 by axis.", "Only the nearest neighbours are listed, so longer bonds may be left out.", "The remaining notes are on the crystal's structure and ground state.", "A real form can lie above another if it is made at high pressure or temperature. DFT can also misrank two forms, as r²SCAN puts rutile above anatase, and hcp Co above bcc.", "The gap in r²SCAN+rVV10 is typically 20 to 30% too narrow, by our tests."], "caution": "Some of these results are doubtful; see the notes after them.", "values": {"host_band_gap_eV": 2.81, "stable_charges": [2, 1, 0, -1, -2], "transition_levels": [{"charges": "+2/+1", "above_valence_band_eV": 0.27, "below_conduction_band_eV": 2.53}, {"charges": "+1/0", "above_valence_band_eV": 1.42, "below_conduction_band_eV": 1.39}, {"charges": "0/-1", "above_valence_band_eV": 1.46, "below_conduction_band_eV": 1.35}, {"charges": "-1/-2", "above_valence_band_eV": 1.9, "below_conduction_band_eV": 0.91}]}, "structure": {"origin_choice": 2, "cell": {"a": 3.476, "c": 11.006}, "sites": [["Ge", "2a", 0.75, 0.25, 0.75], ["S", "4d", 0.25, 0.25, 0.1221]], "relaxed_in": "r²SCAN+rVV10", "starting_structure": "a calculated one from the Materials Project"}, "ground_state": {"method": "r²SCAN+rVV10", "program": "our DFT code", "energy_above_hull_meV_per_atom": 26, "magnetic_order": "none"}, "notes_on_the_results": {"notes": ["VASP then ran DD-RSH-CAM on five of the defect's structures and on the perfect cell, with the atoms held. Those are the states that were stable in r²SCAN or might become so, and the hybrid hasn't tested any other charge. The valence-band top is the perfect cell's highest level, moved by r²SCAN's step from its k-point to the true top, and the gap of 2.8 eV is DD-RSH-CAM's by our DFT code. DD-RSH-CAM's share of exact exchange falls from 100% at short range to 18% at long range, which is the inverse of the crystal's electronic permittivity, and is half way between at 0.4 Å.", "As the Fermi level rises through the gap, the defect's charge goes from +2 to +1, then 0, then −1, then −2. (+2/+1) lies 0.27 eV above the valence-band top and 2.53 eV below the conduction-band bottom. (+1/0) lies 1.42 eV above the valence-band top and 1.39 eV below the conduction-band bottom. (0/−1) lies 1.46 eV above the valence-band top and 1.35 eV below the conduction-band bottom. (−1/−2) lies 1.90 eV above the valence-band top and 0.91 eV below the conduction-band bottom.", "Counting from the valence-band top, the study from r²SCAN+rVV10's energies, in HSE06's gap of 2.3 eV, has (+2/+1) at 0.04 eV; (+1/0) at 0.73 eV; (0/−1) at 1.30 eV; (−1/−2) at 1.66 eV. That puts (+2/+1) 2.22 eV, (+1/0) 1.54 eV, (0/−1) 0.96 eV and (−1/−2) 0.61 eV below HSE06's conduction-band bottom.", "At a charge of +2, it has 3 S at 2.05 to 2.16 Å, where Ge had 4 S at 2.24 Å (of which 1 S is now 3.04 Å away), and lies 0.4 Å off the site, and one S atom has moved 1.1 Å off its site, and two S have formed a bond of 2.05 Å. At a charge of +1, with one unpaired electron and 84% of the atoms' spin on two S, it has 2 S at 2.06 Å, where Ge had 4 S at 2.24 Å (of which 2 S are now 2.71 to 3.07 Å away), and lies 0.5 Å off the site, and one S atom has moved 1.1 Å off its site, and two S have formed a bond of 2.06 Å. At a charge of 0, it has 3 S at 2.08 to 2.54 Å, where Ge had 4 S at 2.24 Å (of which 1 S is now 2.67 Å away). At a charge of −1, with one unpaired electron and 72% of the atoms' spin on two S, it has 2 S at 2.05 Å, where Ge had 4 S at 2.24 Å (of which 2 S are now 2.72 to 3.02 Å away), and lies 0.5 Å off the site. At a charge of −2, it has 3 S at 2.02 to 2.32 Å, where Ge had 4 S at 2.24 Å (of which 1 S is now 3.51 Å away), and lies 1.1 Å off the site, and one S atom has moved 0.9 Å towards the defect's site.", "That near the valence-band top, and at so high a charge, (+2/+1) may not lie in the gap at all, given the error of the correction for the cell's size.", "The charge 0 is stable by only 0.02 eV, which is within this method's error, so it may not be stable at all.", "The remaining notes are on the crystal's structure and ground state.", "The crystal lies 26 meV per atom above another structure of this formula, a measured one (COD 1528803) in space group I-42d, whose strongest bonds, judged by their lengths, form a three-dimensional network."], "on_the_method": {"known_error": "This sort of defect wasn't checked systematically, but donors' levels deeper than 0.1 eV were 0.4 eV from measured ones on average, and anion vacancies' 0.2 eV."}}, "run_times": {"this_property": ["Our DFT code, r²SCAN DFPT permittivity and Born charges with their ground state (6 atoms, 128 k-points, 432-point k-mesh for the density and further k-points of its own for the field's response): 62 s on 4 vCPUs (AMD EPYC).", "Our DFT code, RPA@r²SCAN dielectric matrix at one q-point with its ground state (6 atoms, 9 k-points, 1,194 empty bands, 150 eV screening cutoff): 12 s on 16 vCPUs (AMD EPYC).", "Our DFT code, DD-RSH-CAM single point (6 atoms, 98 k-points): 19 s on 16 vCPUs (AMD EPYC).", "Our DFT code, DD-RSH-CAM's screened stand-in single point with band energies (6 atoms, 98 k-points, bands at 4 k-points): 32 s on 16 vCPUs (AMD EPYC).", "Our DFT code, r²SCAN single point, 2 runs (6 atoms): 6 s (64 k-points) and 7 s (288 k-points) on 4 vCPUs (AMD EPYC).", "Our DFT code, r²SCAN single point with band energies, 2 runs (6 atoms, 64 k-points): 7 s (bands at 21 k-points) and 8 s (bands at 67 k-points) on 4 vCPUs (AMD EPYC).", "Our DFT code, HSE06 single point with band energies (6 atoms, 98 k-points, bands at 4 k-points): 30 s on 16 vCPUs (AMD EPYC).", "Our DFT code, r²SCAN single point with band energies (6 atoms, 144 k-points, bands at 4 k-points): 6 s on 4 vCPUs (AMD EPYC).", "Our DFT code, r²SCAN DFPT Γ-point phonons, permittivity and Born charges with their ground state (6 atoms, 128 k-points, 432-point k-mesh for the density and further k-points of its own for the field's response): 29 s on 16 vCPUs (AMD EPYC).", "pydefect, finite-size charge corrections, 21 runs: 2 to 3 s each on 4 vCPUs, summing to 56 s.", "Its runs, timed or not, include those on the perfect crystal, and the semilocal search for the defect's structures."]}}